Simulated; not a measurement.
{"series": "N2H4* + O* → NH2NH* + OH*, on the clean faces of conductors", "what_changes": "the face", "about": "These values are gathered from the members' own records, and the series may have further members that aren't given here. A pair of members is compared in the methods that have both. The methods disagree on it if two put it in opposite orders, each by more than any stated margin, and it's otherwise too close to tell if one is within that margin. Signs are counted likewise. A percentage is null where the mean size is within the margin. Agreement between methods doesn't show that they're right.", "quantities": [{"quantity": "the reaction's energy, in eV", "methods_and_checks": ["Plane-wave PAW DFT. rev-vdW-DF2 made the structures and vibrations, from starts that learned potentials proposed, and r²SCAN+rVV10, optB88-vdW and RPBE are single points on those structures. optB88-vdW is close kin to rev-vdW-DF2, so their agreement shows little, and RPBE has no dispersion, so it binds large fragments too weakly. A star marks what is adsorbed. Each fragment is alone in its cell on a clean face, where a film that grows is crowded and rough. Energies are electronic, with no zero-point energy unless they say so. Against 9 binding energies of H, O and small molecules on Ru, Rh and Ir, derived from measurements, the mean absolute error was 0.33 eV (29% of the mean size) in rev-vdW-DF2, 0.49 (43%) in r²SCAN+rVV10, 0.33 (29%) in optB88-vdW and 0.29 (25%) in RPBE. In rev-vdW-DF2, all of them were too strong. RPBE's error is mostly that of NH₃ and two alkanes, which it binds too weakly or not at all. In rev-vdW-DF2, 7 differences between them of over 0.2 eV (0.61 on average) were 25% off, and 100% had the right sign. So rev-vdW-DF2 missed our pass mark (0.2 eV and 25%, with differences under 50% off and 85% right in sign). Trends between faces are barely tested. No measured case had a halogen, a precursor or a large ligand, or was on Mo or a compound."], "members": [{"member": "Mo(110)", "rev-vdW-DF2": -0.13, "r²SCAN+rVV10": -0.17, "optB88-vdW": -0.13, "RPBE": -0.02}, {"member": "Mo(111)", "rev-vdW-DF2": -0.53, "r²SCAN+rVV10": -0.64, "optB88-vdW": -0.56, "RPBE": -0.66}, {"member": "Mo(321)", "rev-vdW-DF2": -0.36, "r²SCAN+rVV10": -0.39, "optB88-vdW": -0.37, "RPBE": -0.37}, {"member": "Ru(0001)", "rev-vdW-DF2": -0.01, "r²SCAN+rVV10": 0.0, "optB88-vdW": 0.01, "RPBE": 0.06}, {"member": "Ru(10-11)", "rev-vdW-DF2": -0.29, "r²SCAN+rVV10": -0.39, "optB88-vdW": -0.26, "RPBE": -0.11}, {"member": "Ru(10-15)", "rev-vdW-DF2": -0.16, "r²SCAN+rVV10": -0.18, "optB88-vdW": -0.14, "RPBE": -0.07}, {"member": "W(110)", "rev-vdW-DF2": -0.05, "r²SCAN+rVV10": -0.08, "optB88-vdW": -0.03, "RPBE": 0.07}, {"member": "β-Mo₂N(001)", "rev-vdW-DF2": -0.3, "r²SCAN+rVV10": -0.37, "optB88-vdW": -0.3, "RPBE": -0.26}], "agreement": {"margin": 0.05, "all methods but RPBE": {"on_each_member's_sign": {"agree": 6, "disagree": 0, "too_close_to_tell": 2}, "on_each_pair's_order": {"agree": 23, "disagree": 0, "too_close_to_tell": 5}}, "all methods": {"on_each_member's_sign": {"agree": 5, "disagree": 1, "too_close_to_tell": 2}, "on_each_pair's_order": {"agree": 22, "disagree": 0, "too_close_to_tell": 6}}, "r²SCAN+rVV10 against rev-vdW-DF2": {"on_each_member's_sign": {"agree": 6, "disagree": 0, "too_close_to_tell": 2}, "on_each_pair's_order": {"agree": 23, "disagree": 0, "too_close_to_tell": 5}, "mean_difference": -0.0488, "mean_absolute_difference_as_percent_of_the_mean_size": 22.4, "mean_absolute_difference_in_changes_between_members_as_percent_of_their_mean_size": 23.5}, "optB88-vdW against rev-vdW-DF2": {"on_each_member's_sign": {"agree": 6, "disagree": 0, "too_close_to_tell": 2}, "on_each_pair's_order": {"agree": 25, "disagree": 0, "too_close_to_tell": 3}, "mean_difference": 0.00625, "mean_absolute_difference_as_percent_of_the_mean_size": 7.1, "mean_absolute_difference_in_changes_between_members_as_percent_of_their_mean_size": 11.1}, "RPBE against rev-vdW-DF2": {"on_each_member's_sign": {"agree": 5, "disagree": 0, "too_close_to_tell": 3}, "on_each_pair's_order": {"agree": 24, "disagree": 0, "too_close_to_tell": 4}, "mean_difference": 0.0587, "mean_absolute_difference_as_percent_of_the_mean_size": 41.0, "mean_absolute_difference_in_changes_between_members_as_percent_of_their_mean_size": 52.3}}}, {"quantity": "the barrier, as the rise from the reactants to the highest of them, the top and the products, in eV", "methods_and_checks": ["Plane-wave PAW DFT. rev-vdW-DF2 made the structures and vibrations, from starts that learned potentials proposed, and r²SCAN+rVV10, optB88-vdW and RPBE are single points on those structures. optB88-vdW is close kin to rev-vdW-DF2, so their agreement shows little, and RPBE has no dispersion, so it binds large fragments too weakly. A star marks what is adsorbed. Each fragment is alone in its cell on a clean face, where a film that grows is crowded and rough. Energies are electronic, with no zero-point energy unless they say so. Against 15 barriers of small molecules on Ru, Rh, Ir and NiAl, derived from measurements (three are those of functionals that match molecular beams, one of them RPBE), the mean absolute error was 0.41 eV (46% of the mean size) in rev-vdW-DF2, 0.50 (55%) in r²SCAN+rVV10, 0.35 (39%) in optB88-vdW and 0.16 (18%) in RPBE. On average rev-vdW-DF2 put the 7 from the gas 0.56 eV (77%) too low, the 5 splittings on the surface 0.29 eV (31%) too low and the 3 recombinations 0.28 eV (22%) too high. In rev-vdW-DF2, 29 differences between them of over 0.2 eV (0.87 on average) were 58% off, and 86% had the right sign. So rev-vdW-DF2 missed our pass mark (0.2 eV and 25%, with differences under 50% off and 85% right in sign). RPBE met it. Trends between faces are barely tested. No measured case had a halogen, a precursor or a large ligand, or was on Mo or a silicide."], "members": [{"member": "Mo(110)", "rev-vdW-DF2": 0.69, "r²SCAN+rVV10": 0.74, "optB88-vdW": 0.7, "RPBE": 0.72}, {"member": "Mo(111)", "rev-vdW-DF2": 0.1, "r²SCAN+rVV10": 0.08, "optB88-vdW": 0.07, "RPBE": 0.0}, {"member": "Mo(321)", "rev-vdW-DF2": 0.42, "r²SCAN+rVV10": 0.51, "optB88-vdW": 0.42, "RPBE": 0.52}, {"member": "Ru(0001)", "rev-vdW-DF2": 0.58, "r²SCAN+rVV10": 0.66, "optB88-vdW": 0.59, "RPBE": 0.56}, {"member": "Ru(10-11)", "rev-vdW-DF2": 0.57, "r²SCAN+rVV10": 0.58, "optB88-vdW": 0.55, "RPBE": 0.67}, {"member": "Ru(10-15)", "rev-vdW-DF2": 0.69, "r²SCAN+rVV10": 0.76, "optB88-vdW": 0.67, "RPBE": 0.89}, {"member": "W(110)", "rev-vdW-DF2": 0.6, "r²SCAN+rVV10": 0.66, "optB88-vdW": 0.59, "RPBE": 0.63}, {"member": "β-Mo₂N(001)", "note": "The minimum just before the top, with the reactants side by side, lies 0.19 eV below them apart, so the barrier from there is that much higher.", "rev-vdW-DF2": 0.0, "r²SCAN+rVV10": 0.0, "optB88-vdW": 0.0, "RPBE": 0.0}], "agreement": {"margin": 0.05, "all methods but RPBE": {"on_each_member's_sign": {"agree": 7, "disagree": 0, "too_close_to_tell": 1}, "on_each_pair's_order": {"agree": 24, "disagree": 0, "too_close_to_tell": 4}}, "all methods": {"on_each_member's_sign": {"agree": 6, "disagree": 0, "too_close_to_tell": 2}, "on_each_pair's_order": {"agree": 21, "disagree": 1, "too_close_to_tell": 6}}, "r²SCAN+rVV10 against rev-vdW-DF2": {"on_each_member's_sign": {"agree": 7, "disagree": 0, "too_close_to_tell": 1}, "on_each_pair's_order": {"agree": 24, "disagree": 0, "too_close_to_tell": 4}, "mean_difference": 0.0425, "mean_absolute_difference_as_percent_of_the_mean_size": 10.4, "mean_absolute_difference_in_changes_between_members_as_percent_of_their_mean_size": 16.3}, "optB88-vdW against rev-vdW-DF2": {"on_each_member's_sign": {"agree": 7, "disagree": 0, "too_close_to_tell": 1}, "on_each_pair's_order": {"agree": 24, "disagree": 0, "too_close_to_tell": 4}, "mean_difference": -0.0075, "mean_absolute_difference_as_percent_of_the_mean_size": 2.7, "mean_absolute_difference_in_changes_between_members_as_percent_of_their_mean_size": 6.0}, "RPBE against rev-vdW-DF2": {"on_each_member's_sign": {"agree": 6, "disagree": 0, "too_close_to_tell": 2}, "on_each_pair's_order": {"agree": 21, "disagree": 0, "too_close_to_tell": 7}, "mean_difference": 0.0425, "mean_absolute_difference_as_percent_of_the_mean_size": 15.9, "mean_absolute_difference_in_changes_between_members_as_percent_of_their_mean_size": 36.0}}}]}